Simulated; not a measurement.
{"material": "amorphous As₂₉Te₅₆Se₁₅", "nominal_atomic_percent": {"As": 29.0, "Se": 15.0, "Te": 56.0}, "how_its_cells_were_made": "A learned potential (a NEP) cooled 6 melts of about 100 atoms (starting temperature 1200 K) at 0.7 K/ps, under 0.3 GPa, and another, PET-MAD, annealed them. VASP, in r²SCAN+rVV10 without spin, then relaxed each glass's atoms and volume at 0 K. The melts were cooled under a load, which was chosen to bring six trial glasses near their measured densities. So fast a quench leaves more disorder than a real glass has, and the composition may really crystallise or unmix.", "cell": "Number 3 of 6. One cell's values scatter about the glass's.", "atoms_in_the_cell": {"As": 28, "Se": 15, "Te": 55}, "structure": {"method": "A learned potential's quench, last relaxed in r²SCAN+rVV10 by our DFT code.", "cubic_cell_side_angstrom": 14.86, "positions_angstrom": {"As": [[6.17, 7.6, 0.65], [8.11, 2.75, 7.38], [14.11, 0.16, 10.46], [9.27, 1.34, 1.14], [1.12, 10.91, 13.75], [11.97, 7.12, 10.0], [6.16, 10.84, 7.3], [8.93, 0.39, 10.49], [2.5, 2.92, 14.13], [13.32, 9.96, 1.66], [1.5, 1.73, 2.53], [2.01, 4.65, 5.81], [9.07, 6.04, 5.18], [9.52, 9.09, 7.49], [5.54, 4.63, 13.09], [7.03, 10.09, 12.94], [14.33, 8.69, 11.77], [1.05, 4.01, 8.08], [14.45, 2.58, 10.85], [5.38, 10.75, 9.68], [4.57, 4.82, 8.61], [10.04, 11.37, 2.75], [5.27, 2.52, 9.27], [10.61, 13.71, 3.28], [8.41, 14.82, 3.07], [13.88, 2.78, 13.26], [1.52, 12.11, 4.32], [14.62, 11.16, 11.67]], "Se": [[1.05, 14.31, 11.94], [9.6, 0.83, 8.21], [7.53, 10.14, 10.53], [5.29, 6.32, 2.46], [9.82, 4.41, 6.96], [11.9, 8.81, 11.75], [7.25, 5.78, 14.34], [10.53, 7.88, 5.62], [12.18, 10.6, 3.67], [4.29, 8.55, 9.5], [4.78, 3.26, 0.06], [9.72, 7.47, 9.27], [4.08, 10.71, 6.22], [8.35, 12.02, 13.6], [0.26, 8.68, 14.08]], "Te": [[11.59, 10.61, 7.96], [1.87, 0.52, 0.2], [6.13, 0.38, 13.23], [3.19, 2.06, 10.77], [6.94, 7.13, 6.22], [1.37, 4.09, 1.38], [0.94, 6.37, 9.27], [11.57, 10.7, 14.72], [1.8, 7.28, 6.02], [10.22, 5.08, 1.76], [5.05, 13.53, 0.3], [9.3, 13.01, 6.48], [4.52, 10.97, 13.05], [14.47, 13.76, 3.6], [1.68, 10.96, 9.91], [12.19, 3.36, 9.85], [12.6, 6.61, 2.12], [9.09, 1.93, 4.77], [13.69, 14.73, 6.06], [1.38, 1.11, 6.58], [9.99, 8.44, 14.36], [11.1, 14.29, 0.74], [8.48, 8.19, 1.85], [0.1, 12.46, 8.03], [7.34, 12.04, 1.07], [8.42, 4.35, 10.07], [4.31, 14.04, 3.75], [13.4, 3.63, 7.32], [8.45, 10.93, 4.78], [0.19, 10.54, 5.97], [11.44, 2.59, 1.94], [0.74, 8.12, 3.62], [13.32, 8.47, 8.2], [12.89, 5.89, 4.79], [1.72, 5.39, 11.74], [7.52, 3.01, 12.35], [6.34, 6.27, 9.89], [3.02, 14.12, 10.31], [5.72, 4.53, 6.18], [14.06, 5.42, 13.09], [11.22, 2.65, 13.04], [7.56, 3.62, 3.24], [14.81, 3.92, 4.36], [6.5, 14.13, 10.56], [4.89, 8.51, 3.84], [10.92, 5.32, 13.62], [6.7, 13.47, 7.34], [4.49, 1.7, 6.9], [12.33, 14.31, 12.25], [10.44, 13.09, 10.69], [14.47, 12.26, 0.66], [2.87, 9.41, 2.23], [2.81, 13.49, 6.26], [4.02, 1.84, 3.31], [3.8, 8.47, 12.09]]}}, "density": {"method": "The volume that VASP's r²SCAN+rVV10 gave after the learned potential's quench.", "known_error": "It was about 4% under the measured density in 32 chalcogenide glasses and films.", "g_per_cm3": 5.21}, "thermal_conductivity": {"method": "Calculated by the harmonic theory of Allen and Feldman, in r²SCAN+rVV10 without spin, by our plane-wave PAW DFT code. That relaxed the cell's atoms again at its volume, to 0.003 eV/Å, and found its force constants by perturbation theory, at 300 eV and Γ. They were interpolated to 4×4×4 wavevectors, with the long-ranged forces of the Born charges. A mode's diffusivity sums its couplings to the others by the heat flux, and we gave that sum's delta function a Gaussian's standard deviation of 0.29 meV, which is four spacings of the lower half of the modes. The modes have Bose–Einstein statistics, and the structure is frozen at every temperature. Anharmonicity, the long free paths of sound waves, any electrons' heat and a film's interfaces are left out.", "known_error": "It usually reads low, and it failed its check on changes. For about 35 chalcogenide glasses and films at room temperature, it gave a median of about 0.75 of the measured value, and 0.6 to 1.15 for eight in ten. Most bulk selenides read about 0.7, as did Ge₂Sb₂Te₅, the best-measured film, while one laboratory's films and two Te-rich glasses mostly read high. It followed the changes among bulk Ge–Ga–Se glasses, but among like tellurides it did worse than assuming none. Other temperatures are unchecked, and many such glasses soften or crystallise below 600 K.", "cautions": ["Some of these results are doubtful; see the notes after them."], "at_300_k_w_per_m_k": 0.127, "along_x_y_and_z_at_300_k_w_per_m_k": [0.115, 0.133, 0.134], "by_temperature_w_per_m_k": {"100 K": 0.121, "150 K": 0.125, "200 K": 0.126, "250 K": 0.127, "300 K": 0.127, "400 K": 0.128, "500 K": 0.128, "600 K": 0.128}, "notes_on_the_results": {"cautions": ["In this cell, some interpolated modes away from Γ are imaginary, and are left out."]}}, "dielectric_response": {"method": "Perturbation theory in r²SCAN+rVV10 by our DFT code, on one shifted k-point, with the ions' part from the harmonic modes at Γ. One soft mode can dominate that part in a cell.", "known_error": "These weren't checked against measurements, and defect levels in a quenched cell's gap can inflate them. In 99 chalcogenide cells the electronic constant was a median 6% above that of a method in VASP, and the static one 9%. In this cell, the program warned that the k-points may be too few for this response.", "electronic_dielectric_constant": 15.0, "static_dielectric_constant": 28.1, "mean_born_charges_e": {"As": 1.21, "Se": -1.58, "Te": -0.18}}, "run_times": ["r²SCAN+rVV10 relaxation, perturbation theory with a field and Allen–Feldman sums in our DFT code (98 atoms): 1,501 s on 16 vCPUs (AMD EPYC)."]}